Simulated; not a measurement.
{"formula": "SrSiO3", "space_group": "C2/c", "property": "relaxed structure and ground state", "method": {"name": "rev-vdW-DF2", "program": "VASP 6.6.1", "in_general": "The crystal is relaxed with density functional theory in VASP, a plane-wave PAW code, using rev-vdW-DF2, a nonlocal van der Waals functional, with spin. DFT starts from a learned potential's guess (PET-MAD or PET-OMat) where that lies near the starting structure, and from the starting structure too where the guess goes far. A few collinear magnetic orders are tried wherever a moment survives, and the relaxation keeps the starting symmetry unless such an order lowers it. All this is at 0 K, for perfectly ordered crystals, without zero-point energy, spin–orbit coupling or a Hubbard U. VASP gives the energies, forces and stresses, and our own optimiser moves the atoms and the cell, with the stress corrected for the finite cutoff."}, "structure": {"cell": {"a": 12.345, "b": 7.151, "c": 10.935, "beta": 111.53}, "sites": [["Sr", "4c", 0.25, 0.25, 0], ["Sr", "8f", 0.0865, 0.2414, 0.4991], ["Si", "4e", 0, 0.8334, 0.25], ["Si", "8f", 0.1248, 0.4572, 0.2462], ["O", "4e", 0, 0.3663, 0.25], ["O", "8f", 0.0475, 0.0642, 0.8902], ["O", "8f", 0.1079, 0.3092, 0.7483], ["O", "8f", 0.127, 0.4077, 0.1038], ["O", "8f", 0.2233, 0.4052, 0.3854]], "relaxed_in": "rev-vdW-DF2", "starting_structure": "a measured one from the Crystallography Open Database", "before_relaxation": {"space_group": "C2/c", "cell": {"a": 12.333, "b": 7.146, "c": 10.885, "beta": 111.57}, "sites": [["Sr", "4c", 0.25, 0.25, 0], ["Sr", "8f", 0.0873, 0.2396, 0.4992], ["Si", "4e", 0, 0.8319, 0.25], ["Si", "8f", 0.1241, 0.4574, 0.246], ["O", "4e", 0, 0.369, 0.25], ["O", "8f", 0.0468, 0.0658, 0.8888], ["O", "8f", 0.1072, 0.3097, 0.7495], ["O", "8f", 0.1272, 0.4067, 0.1045], ["O", "8f", 0.222, 0.4059, 0.3832]]}}, "values": {"volume_Å3_per_atom": 14.97, "density_g_per_cm3": 3.63, "formation_energy_eV_per_atom": -3.158, "band_gap_eV": 4.56, "least_direct_gap_eV": 4.61, "magnetic_order": "none"}, "measured": ["Measured at 293 K: a = 12.333 Å, b = 7.146 Å, c = 10.885 Å and β = 111.57° (Nishi, Acta Crystallographica C, 1997; COD 2006166). The relaxed volume is 0.7% larger. In the measured cell, the relaxed fractional coordinates put every atom within 0.03 Å of its measured place."], "notes_on_the_results": {"notes": ["Relaxed SrSiO₃: space group C2/c, 30 atoms in the primitive cell, 14.97 Å³ per atom, 3.63 g/cm³", "Neighbours: Sr1 and Sr2 have 8 O at 2.45 to 2.73 Å. Si1 and Si2 have 4 O at 1.60 to 1.69 Å [SiO₄ tetrahedron, angles 105 to 126°]. O1 and O3 have 2 Si at 1.68 to 1.69 Å (135° apart) and 2 Sr at 2.68 to 2.70 Å. O2, O4 and O5 have 1 Si at 1.60 to 1.61 Å and 3 Sr at 2.45 to 2.73 Å. The shortest Si–Si distance is 3.11 Å and Sr–Si 3.33 Å.", "Formation energy: −3.158 eV per atom, from fcc Sr (space group Fm-3m), Si (space group Fd-3m) and O₂ molecules.", "Magnetism: no moments survive from a start with parallel spins.", "Band gap (rev-vdW-DF2): 4.56 eV, indirect, from a point near k = (0.09, 0, 0.3) to Γ. At their nearest, the two edges' k-points lie 0.21 Å⁻¹ apart. The least direct gap is 4.61 eV, at Γ. Here k is in the reciprocal axes of the conventional cell."]}, "run_times": {"this_calculation": ["VASP, rev-vdW-DF2 single point, 2 runs (30 atoms): 3.0 min (48 k-points) and 3.5 min (15 k-points, spin-polarised, light settings) on 32 vCPUs.", "The learned potential PET-OMat, finite-difference Hessian to precondition DFT's relaxation (30 atoms): 11 s on 4 vCPUs (AMD EPYC).", "VASP, rev-vdW-DF2 relaxation (30 atoms, 15 k-points, 3 steps): 4.3 min on 32 vCPUs (Intel Xeon).", "VASP, rev-vdW-DF2 single point with band energies (30 atoms, 24 k-points, bands at 79 k-points): 5.4 min on 32 vCPUs (Intel Xeon).", "Together these used 8.6 vCPU-hours."]}}